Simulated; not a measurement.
{"formula": "Pd5Pb3", "space_group": "C2/c", "property": "orbital make-up of the electronic states", "method": {"name": "r²SCAN, with Löwdin's projections of the states", "program": "our DFT code", "known_error": "In our tests on 61 crystals, our DFT code and VASP agreed within 0.05 eV on a centre and 1 point on a share nine times in ten, but another choice of orbitals often changes a share by 10 to 60% of itself, and typically moves a centre by 0.1 eV, or by 0.3 for an early metal's d and 0.7 for a metal's p."}, "notes": ["Our DFT code projects the states on free atoms' orbitals, made orthogonal by Löwdin's method, and our own script averages over energy, so counts and shares are approximate.", "A shell's centre is the mean energy of the middle 80% of its filled states, over all its element's atoms, and its marks are the means around their 10% and 90% points. Its count includes its share of the bonds, so a formally empty shell has one too.", "Energies are from the Fermi level, and states are counted down to −12 eV, or −17 for Pb 6s and Pb 6p. A shell may have gaps between its marks, so its centre is a mean and needn't be a level. Weight in a distant band can pull a mark far out, and the centre too.", "Densities of states are of both spins, and are converged to about 5%, except beside narrow peaks and in dips. Those at the Fermi level are averaged over about 0.1 eV, so beside a steep edge they take in its tail.", "The rest of the states lies in shells that aren't named, such as most elements' outer s, or in no orbital, as between the atoms. Most metals' empty p shells aren't projected on, so their neighbours' counts and shares take in part of that weight.", "These states are calculated without spin–orbit coupling, which would split Pb 6p."], "values": {"filled_shells": {"Pd 4d": {"electrons_per_atom": 9.4, "centre_eV": -2.92, "lower_mark_eV": -4.5, "upper_mark_eV": -1.5}, "Pb 6s": {"electrons_per_atom": 1.6, "centre_eV": -8.99, "lower_mark_eV": -10.4, "upper_mark_eV": -2.9}, "Pb 6p": {"electrons_per_atom": 2.4, "centre_eV": -3.43, "lower_mark_eV": -5.8, "upper_mark_eV": -0.6}}, "states_at_the_fermi_level_per_eV_per_atom": 0.54, "mean_states_per_eV_per_atom_in_ranges_from_the_fermi_level": {"−1.5 to 0 eV": 0.54, "−0.3 to 0 eV": 0.53, "0 to 0.3 eV": 0.49, "0 to 1.5 eV": 0.37}, "shares_at_the_fermi_level_percent": {"Pd 4d": 46, "Pb 6p": 38, "Pb 6s": 7, "the rest": 8}, "states_at_the_fermi_level_per_eV_per_atom_of_its_element": {"Pd 4d": 0.4, "Pb 6s": 0.11, "Pb 6p": 0.55}}, "structure": {"cell": {"a": 12.382, "b": 7.746, "c": 7.385, "beta": 121.07}, "sites": [["Pd", "4c", 0.25, 0.25, 0], ["Pd", "8f", 0.0792, 0.2465, 0.1581], ["Pd", "8f", 0.1714, 0.0855, 0.5915], ["Pb", "4e", 0, 0.8897, 0.25], ["Pb", "8f", 0.1482, 0.436, 0.5379]], "relaxed_in": "r²SCAN", "starting_structure": "a calculated one from the Materials Project"}, "ground_state": {"method": "r²SCAN", "program": "our DFT code", "energy_above_hull_meV_per_atom": 10, "magnetic_order": "none"}, "notes_on_the_results": {"notes": ["Within 1.5 eV of the Fermi level the density of states, per eV and atom and averaged over about 0.1 eV, is highest (0.93) at the lower end of that range. Within 1.5 eV of the Fermi level it is lowest (0.29) at −0.70 eV.", "The remaining notes are on the crystal's structure and ground state.", "The crystal's relaxation began in space group C2 with 16 atoms in the primitive cell, and ended within 0.03 Å of the higher symmetry of space group C2/c."]}, "run_times": {"this_property": ["Our DFT code, r²SCAN single point with density of states (16 atoms, 6×6×6 k-mesh, 11×11×11 k-mesh for the density of states): 3.3 min on 16 vCPUs (AMD EPYC)."]}}